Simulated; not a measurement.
{"formula": "Ba3MgSi2O8", "space_group": "P-3", "property": "pair of antisites", "of": {"defect": "two of Ba, Mg and Si on each other's sites", "charge": 0}, "method": {"name": "r²SCAN supercell, relaxed in a fixed cell", "program": "dft", "known_error": "It wasn't checked against measurement; in our tests larger cells changed it by up to 0.52 eV, and may change it by more where the two atoms aren't neighbours or leave their sites."}, "notes": ["Only the neutral defect was calculated, though in a crystal with a gap a charged one may cost less.", "An element's sites are numbered in the order in which the structure lists them.", "The remaining notes are on the crystal's structure and ground state.", "The gap in r²SCAN is typically 20 to 30% too narrow, by our tests."], "structure": {"cell": {"a": 9.727, "c": 7.284}, "sites": [["Ba", "1a", 0, 0, 0], ["Ba", "2d", "1/3", "2/3", 0.0085], ["Ba", "6g", 0.0021, 0.3341, 0.6811], ["Mg", "1b", 0, 0, 0.5], ["Mg", "2d", "1/3", "2/3", 0.5178], ["Si", "6g", 0.0093, 0.3379, 0.2427], ["O", "6g", 0.0013, 0.8254, 0.6756], ["O", "6g", 0.0514, 0.3572, 0.0275], ["O", "6g", 0.1562, 0.6656, 0.701], ["O", "6g", 0.1558, 0.4903, 0.3513]], "relaxed_in": "r²SCAN", "starting_structure": "a calculated one from the Materials Project"}, "values": {"energy_to_exchange_two_nearby_atoms_eV": null}, "ground_state": {"method": "r²SCAN", "program": "dft", "energy_above_hull_meV_per_atom": 3, "magnetic_order": "none"}, "notes_on_the_results": {"notes": ["Its energy isn't settled. Of the 68 atoms over 5.0 Å away, it moves 1 by more than the 0.5 Å that is allowed. The largest such move is O's 1.16 Å, so the supercell may be too small for it, or the crystal unstable. In a supercell of 126 atoms that repeats every 12.2 Å, the calculation gave 3.09 eV for the exchange of Mg2–Si (3.74 Å). A lone swap's energy in this crystal may be very different, so nothing here counts as a value. A learned potential (PET-OMat) gave DFT its first guess."]}, "run_times": {"this_property": ["The learned potential PET-OMat, relaxations of a supercell with an antisite pair (126 atoms, 20 defect positions): 8.8 min on 16 vCPUs (AMD EPYC).", "r²SCAN relaxation in a fixed cell, 10 runs (126 atoms, 4 k-points): from 46 s (6 steps) to 1.9 min (10 steps) on 16 vCPUs, summing to 11 min.", "r²SCAN single point, 22 runs: from 9 s (42 atoms, 81 k-points) to 4.4 min (126 atoms, 3×3×3 k-mesh) on 16 vCPUs, summing to 28 min.", "r²SCAN single point (42 atoms, 12 k-points): 15 s on 4 vCPUs (Intel Xeon).", "Together these used 13 vCPU-hours.", "Its runs, timed or not, include those on the perfect crystal."]}}